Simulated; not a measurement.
{"formula": "NiInO3", "space_group": "Pnma", "property": "relaxed structure and formation energy", "method": {"name": "r²SCAN+U (U = 2.4 eV on Ni)", "program": "dft", "known_error": "On oxides and halides with a U in our tests, it missed measured formation enthalpies by 0.03 eV per atom and volumes by 1% on average. Its competing phases and elements may have used any of our builds. Put on one zero, their energies agreed within 0.13 meV per atom in nine of ten, but about one magnetic run in fifty ended in another state."}, "notes": ["A learned potential took the relaxation's first steps, and DFT finished it. No distortion of lower symmetry was looked for, except any that an order of spins or orbitals brings, so the crystal may be unstable against one.", "The hull is built from a list of measured and predicted phases of these elements, in the same method. Most of those were relaxed by a learned potential and then loosely by DFT, which in a few left the potential's cell as it was.", "The energies of the metals with a U, and of O₂, F₂ and Cl₂, each have a shift that is fitted to measured formation enthalpies.", "The states at the Fermi level are averaged over about 0.1 eV.", "A label such as O1 counts that element's sites, in the structure's order.", "The formation energy is relative to Ni's fitted energy, tetragonal In and O₂'s fitted energy.", "Our list of phases has no other structure of this formula, so none was compared.", "r²SCAN+U can choose the wrong magnetic order, or give one to a crystal that really has none."], "caution": "Some of these results are doubtful; see the notes after them.", "structure": {"cell": {"a": 5.315, "b": 7.514, "c": 5.09}, "sites": [["Ni", "4a", 0, 0, 0], ["In", "4c", 0.0649, 0.25, 0.4771], ["O", "4c", 0.4488, 0.25, 0.6222], ["O", "8d", 0.199, 0.5655, 0.6976]], "relaxed_in": "r²SCAN+U (U = 2.4 eV on Ni)", "before_relaxation": {"source": "a calculated one from the Alexandria database", "space_group": "Pnma", "cell": {"a": 5.374, "b": 7.691, "c": 5.146}, "sites": [["Ni", "4a", 0, 0, 0], ["In", "4c", 0.0634, 0.25, 0.4754], ["O", "4c", 0.4469, 0.25, 0.6247], ["O", "8d", 0.2015, 0.5679, 0.7007]]}}, "values": {"formation_energy_eV_per_atom": -1.401, "energy_above_hull_meV_per_atom": 68, "band_gap_eV": 0.0, "states_at_fermi_level_per_eV_per_atom": 0.14, "unenhanced_sommerfeld_coefficient_mJ_per_K2_per_mol_of_atoms": 0.32, "density_g_per_cm3": 7.24, "volume_Å3_per_atom": 10.16, "magnetic_order": "ferromagnetic", "kind_of_order_is_decided_in_this_method": true, "net_moment_μB_per_formula_unit": 1.0, "dimensions_of_bonding": 3, "is_polar": false, "nearest_neighbours_Å": {"Ni–O": 1.93, "In–O": 2.13}, "neighbours": {"Ni": "6 O (2 at 1.93, 2 at 1.95 and 2 at 2.00 Å) [NiO₆ octahedron, angles 86 to 94°]", "In": "8 O (6 at 2.13 to 2.35 and 2 at 2.72 Å) [1 more O at 3.11 Å]", "O1": "2 Ni at 2.00 Å and 2 In at 2.13 and 2.17 Å", "O2": "2 Ni at 1.93 and 1.95 Å (143° apart) and 3 In (1 at 2.16, 1 at 2.35 and 1 at 2.72 Å)"}, "shortest_distances_of_other_pairs_Å": {"Ni–In": 2.98, "In–In": 3.52, "Ni–Ni": 3.68}, "lowest_mixture_of_other_formulas": [{"formula": "In2O3", "space_group": "Ia-3", "share_of_atoms": 0.5, "formation_energy_eV_per_atom": -1.94, "structure_is_from": "the Materials Project"}, {"formula": "Ni7O8", "space_group": "Fm-3m", "share_of_atoms": 0.429, "formation_energy_eV_per_atom": -1.166, "structure_is_from": "our own calculations"}, {"formula": "O2", "share_of_atoms": 0.071}], "energy_above_that_mixture_meV_per_atom": 68}, "notes_on_the_results": {"notes": ["Through its 6 O, Ni shares faces with 2 In, edges with 4 In, and corners with 6 Ni (Ni–O–Ni 140 to 143°) and 2 In. Through its 8 O, In shares faces with 2 Ni, edges with 4 Ni and 4 In, and corners with 2 Ni and 6 In.", "Occupations of the d shells' natural orbitals, out of 1 for each spin, with U = 2.4 eV on Ni: Ni, majority 1.00 × 3, 0.87, 0.81 and minority 1.00 × 2, 0.99, 0.26, 0.23.", "The electrons with a U may settle in several states, and this is the lowest that a search found in this cell.", "It has no gap, as the valence and conduction bands overlap, by at least 0.60 eV.", "The crystal comes out as a metal with its U, which suits insulators: a U favours moments, and an order of charges or orbitals that would open a gap can be missed."]}, "run_times": {"relaxation_and_ground_state": ["The learned potential PET-OMat, first guess at the structure, which DFT may not use (20 atoms): 10 s on 4 vCPUs (AMD EPYC).", "r²SCAN+U single point, 18 runs (20 atoms): from 13 s (24 k-points, spin-polarised, light settings) to 27 s (54 k-points, spin-polarised) on 4 vCPUs (AMD EPYC), summing to 6.4 min.", "r²SCAN+U single point, 21 runs (spin-polarised): from 10 s (20 atoms, 160 k-points, light settings) to 55 s (40 atoms, 80 k-points, light settings) on 16 vCPUs (AMD EPYC), summing to 10 min.", "r²SCAN+U search for the lowest filling of the orbitals, 3 runs (20 atoms, 18 k-points, spin-polarised, light settings): 22 to 27 s each on 4 vCPUs (AMD EPYC), summing to 72 s.", "r²SCAN+U relaxation, 5 runs (spin-polarised): from 28 s (20 atoms, 200 k-points, 5 steps) to 1.8 min (20 atoms, 200 k-points, 13 steps) on 16 vCPUs, summing to 6.0 min.", "r²SCAN+U single point (20 atoms, 24 k-points, spin-polarised, light settings): 22 s on 4 vCPUs (AMD EPYC).", "r²SCAN+U single point with band energies, 6 runs (20 atoms, 420 k-points, spin-polarised): from 25 s (bands at 22 k-points) to 58 s (bands at 205 k-points) on 16 vCPUs (AMD EPYC), summing to 3.9 min.", "Together these used 5.9 vCPU-hours."]}}